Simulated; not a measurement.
{"formula": "K2TiS3", "space_group": "C2/c", "property": "electric field gradients and quadrupole couplings", "method": {"name": "r²SCAN+rVV10", "program": "dft", "known_error": "In our tests on 74 crystals, 83 quadrupole couplings of various elements lay typically 10% from the measured ones, and within 25% four times in five, though small ones can be far off."}, "notes": ["The gradients are for atoms at rest. Vzz is the tensor's principal value of largest size. A coupling is the size of eQVzz/h, for the isotope's tabulated quadrupole moment Q (Stone, IAEA, INDC(NDS)-0833, 2021). A site's number counts its element's sites in the structure's order.", "The remaining notes are on the crystal's structure and ground state.", "The gap in r²SCAN+rVV10 is typically 20 to 30% too narrow, by our tests."], "structure": {"cell": {"a": 11.555, "b": 8.312, "c": 6.493, "beta": 93.18}, "sites": [["K", "8f", 0.1576, 0.1659, 0.2234], ["Ti", "4e", 0, 0.5849, 0.25], ["S", "4e", 0, 0.8505, 0.25], ["S", "8f", 0.1398, 0.4862, 0.4999]], "relaxed_in": "r²SCAN+rVV10", "starting_structure": "a calculated one from the Materials Project"}, "values": {"sites": {"K": {"Vzz_1e21_V_per_m2": 1.66, "asymmetry": 0.73, "isotope": "39K", "quadrupole_coupling_size_MHz": 2.42, "highest_NQR_line_MHz": 1.31}, "Ti": {"Vzz_1e21_V_per_m2": -1.21, "asymmetry": 0.14, "Vzz_axis": "at 90° to its shortest bond (to S)", "isotope": "49Ti", "quadrupole_coupling_size_MHz": 7.24, "highest_NQR_line_MHz": 1.55}, "S1": {"Vzz_1e21_V_per_m2": -1.17, "asymmetry": 0.48, "isotope": "33S", "quadrupole_coupling_size_MHz": 1.96, "highest_NQR_line_MHz": 1.02}, "S2": {"Vzz_1e21_V_per_m2": -2.12, "asymmetry": 0.72, "isotope": "33S", "quadrupole_coupling_size_MHz": 3.56, "highest_NQR_line_MHz": 1.92}}}, "ground_state": {"method": "r²SCAN+rVV10", "program": "dft", "energy_above_hull_meV_per_atom": 0, "magnetic_order": "none"}, "run_times": {"this_property": ["r²SCAN+rVV10 single point with electric field gradients (12 atoms, 144 k-points): 9 s on 16 vCPUs (AMD EPYC)."]}}